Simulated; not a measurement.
{"formula": "Hf3MnB7", "space_group": "Cmcm", "property": "electric field gradients and quadrupole couplings", "method": {"name": "r²SCAN", "program": "dft", "known_error": "In our tests on 74 crystals, none a known magnet or with a U, 83 quadrupole couplings lay typically 10% from the measured ones, but small ones can be far off, and in four salts with nearly degenerate d orbitals Fe's Mössbauer splittings were mostly 1.6 to 3 times too large."}, "notes": ["The gradients are for atoms at rest. Vzz is the tensor's principal value of largest size. A coupling is the size of eQVzz/h, for the isotope's tabulated quadrupole moment Q (Stone, IAEA, INDC(NDS)-0833, 2021). A site's number counts its element's sites in the structure's order.", "Spin–orbit coupling is left out, which can move the gradients at and beside Hf. In our tests it moved some heavy elements' by next to nothing, and Bi's in Bi₂Se₃ by over half.", "The gradients are those of the magnetic state, whose order, uneven filling of the orbitals or slight distortion can give a site a gradient or an asymmetry that the structure's symmetry forbids. Where it makes a site's atoms differ, the largest is given. An NQR line leaves out the hyperfine field of that order, which would split it.", "The remaining notes are on the crystal's structure and ground state.", "r²SCAN can give a metal moments that are too large, or that the real one lacks, and can choose the wrong order."], "caution": "Some of these results are doubtful; see the notes after them.", "values": {"sites": {"Hf1": {"Vzz_1e21_V_per_m2": -6.32, "asymmetry": 0.22, "isotope": "177Hf", "quadrupole_coupling_size_MHz": 515, "highest_NQR_line_MHz": 110}, "Hf2": {"Vzz_1e21_V_per_m2": -3.13, "asymmetry": 0.54, "isotope": "177Hf", "quadrupole_coupling_size_MHz": 255, "highest_NQR_line_MHz": 53.0}, "Mn": {"Vzz_1e21_V_per_m2": 5.12, "asymmetry": 0.37, "isotope": "55Mn", "quadrupole_coupling_size_MHz": 40.9, "highest_NQR_line_MHz": 12.0}, "B1": {"Vzz_1e21_V_per_m2": -0.29, "asymmetry": 0.19, "Vzz_axis": "along c", "isotope": "11B", "quadrupole_coupling_size_MHz": 0.282, "highest_NQR_line_MHz": 0.142}, "B2": {"Vzz_1e21_V_per_m2": -0.32, "asymmetry": 0.64, "Vzz_axis": "at 18° to its shortest bond (to B)", "isotope": "11B", "quadrupole_coupling_size_MHz": 0.315, "highest_NQR_line_MHz": 0.168}, "B3": {"Vzz_1e21_V_per_m2": -0.3, "asymmetry": 0.52, "Vzz_axis": "towards a neighbouring B", "isotope": "11B", "quadrupole_coupling_size_MHz": 0.292, "highest_NQR_line_MHz": 0.152}, "B4": {"Vzz_1e21_V_per_m2": -0.25, "asymmetry": 0.13, "Vzz_axis": "towards a neighbouring B", "isotope": "11B", "quadrupole_coupling_size_MHz": 0.247, "highest_NQR_line_MHz": 0.124}}}, "structure": {"cell": {"a": 3.234, "b": 14.756, "c": 8.964}, "sites": [["Hf", "4c", 0, 0.2474, 0.25], ["Hf", "8f", 0, 0.1068, 0.5551], ["Mn", "4c", 0, 0.0488, 0.25], ["B", "4c", 0, 0.4417, 0.25], ["B", "8f", 0, 0.2733, 0.5326], ["B", "8f", 0, 0.3677, 0.6514], ["B", "8f", 0, 0.4835, 0.5931]], "relaxed_in": "r²SCAN", "starting_structure": "a calculated one from the Alexandria database"}, "ground_state": {"method": "r²SCAN", "program": "dft", "energy_above_hull_meV_per_atom": 83, "magnetic_order": "ferromagnetic", "kind_of_order_is_decided_in_this_method": false}, "notes_on_the_results": {"notes": ["By Löwdin's projections, B1's p orbital along the axis of Vzz holds 0.86 electrons, and the two across it 0.90 each on average; B2's p orbital along the axis of Vzz holds 0.87 electrons, and the two across it 0.87 each on average; B3's p orbital along the axis of Vzz holds 0.87 electrons, and the two across it 0.88 each on average. These counts move charge from anions to cations, so they compare only between sites with like neighbours, and to about 0.03 electron. In our tests an imbalance of under 0.2 electron followed the gradient poorly.", "At Hf1, Hf2 and Mn, a coarser mesh of k-points may change the gradient by up to a quarter, or by 0.04 × 10²¹ V/m² where it is small.", "The remaining notes are on the crystal's structure and ground state.", "The magnetic order is undecided, since the lowest states are too close to rank with confidence."]}, "run_times": {"this_property": ["r²SCAN single point with electric field gradients, 2 runs (22 atoms, spin-polarised): 2.1 min (450 k-points) and 3.6 min (900 k-points) on 16 vCPUs (Intel Xeon).", "r²SCAN single point (22 atoms, 450 k-points, spin-polarised): 2.4 min on 16 vCPUs (Intel Xeon).", "Together these used 2.2 vCPU-hours."]}}